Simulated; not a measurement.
{"material": "amorphous SiO₂/largely crystalline HfO₂ with an oxide layer of 50% Ga and 50% Yb", "family": "dipole layers between amorphous silica and largely crystalline hafnia", "design": {"dopant": "Ga", "codopant": "Yb", "share": 50}, "added_cations_1e14_per_cm2": {"Ga": 3.63, "Yb": 3.63}, "method": "Learned potentials made this structure. NEP89 quenched the two films, and PET-MAD relaxed them, and then, with every mass set to 25 u, melted the middle of the stack at 5000 K, held it at 3200 K for 4.5 ps, cooled it to 1400 K in 9 ps and then to 100 K, and relaxed it. r²SCAN in VASP at 420 eV (PAW, Γ point, dipole correction) then relaxed it for up to 12 steps, towards 0.12 eV/Å. Atoms tagged 0 stayed where the potentials put them, and those tagged 2 moved as one body. A threshold shift is the vacuum step of a blank, which is the same stack with a layer of HfO₂, less this stack's. The learned potential is poor for open 4f shells, so it melted Lu in place of Yb, and only the DFT relaxation tells the two apart. There Yb is trivalent, with its 4f electrons held in the core, so their levels are left out of the gap. Our DFT code has no PAW file of Eu, Gd or Yb with 4f in the core, so VASP calculated these cells. The undoped ones are our DFT code's.", "check_against_measurements": "This method missed its check: for six elements, differences between mean shifts were 0.32 V off, where 0.25 was allowed and predicting no change gives 0.44. That supports a large change's direction, and not its size. The other quantities are unchecked. No measured shift was compared for Ga. No measured shift was compared for Yb.", "limits": "There is no silicon channel, gate metal or fixed charge, and the layer was put at the interface by hand. The potentials have no explicit long-range electrostatics. PET-MAD's energies favour large dipoles more than r²SCAN's do, so it probably exaggerates differences between layers. The slab's free faces can set its gap. The melt's height is fixed by an assumed volume for each oxide, which the added thickness mostly repeats.", "note": "This is one small glass. Its step scatters from glass to glass by 0.6 to 1.2 V, depending on the layer, so only the mean of many is a prediction. A state's shares are of its weight inside VASP's PAW spheres, and another division would give other shares.", "zero_of_the_shifts": "The blank only adds HfO₂ to HfO₂, which should shift nothing, yet its vacuum step lies 0.26 ± 0.05 V from that of the stack with no layer, for an unknown cause. So the zero of these shifts is unsure by about that much, and those from the blank were mostly more negative than the measured ones.", "threshold_shift_of_all_cells_V": {"mean": 0.029, "standard_error": 0.077, "cells": 128, "mean_from_the_stack_with_no_layer": 0.294}, "r2SCAN": {"vacuum_step_hafnia_less_silica_eV": -2.827, "slab_gap_eV": 3.517, "highest_filled_state_shares": {"Si": 0.01, "O": 0.96, "Hf": 0.0, "Yb": 0.03, "Ga": 0.0}, "lowest_empty_state_shares": {"Si": 0.0, "O": 0.14, "Hf": 0.85, "Yb": 0.0, "Ga": 0.0}, "threshold_shift_V": 0.685, "largest_force_left_eV_per_angstrom": 0.334, "dopants": {"Ga": {"effective_coordination_number": 4.02, "oxygen_bond_angstrom": 1.874, "share_of_its_oxygens_on_Si": 0.59, "share_of_its_oxygens_on_Hf": 0.47}, "Yb": {"effective_coordination_number": 4.92, "oxygen_bond_angstrom": 2.195, "share_of_its_oxygens_on_Si": 0.68, "share_of_its_oxygens_on_Hf": 0.42}}, "Si_O_Si_bridges": 38, "oxygens_on_one_Si": 21, "O_O_bonds": 0}, "structure_from_the_learned_potentials": {"cell_angstrom": [10.5, 10.5, 29.0], "elements": "Si Si O O O Si O Si Si O O Si O O Si O O O O O O Si O O Si Si Si Si O O O Si O O O O Si O Si O O O O O Si O O O Si O O Si O Si O O Si O O O Si O Si O O O O O Si O Si O Hf O Hf O O O O O O O O O Hf Hf Hf Hf O O O O O O O Hf Hf Hf O O O O O Hf Hf O O O O Hf O Hf O O O Hf O Hf Hf O Hf O O Hf O O O O Hf Hf Hf O Hf O O O O O Hf O Hf O O O Yb Yb O O Ga Ga O O O O Ga Yb O O O O O O Ga Yb", "tags": "11010011101110000100101101000010011000100000001101111100010111110011101111111111112121212122211211222122222122221212212212121221212111212111122211111111111111111111", "positions_angstrom": [[0.811, 6.184, 10.353], [5.675, 7.503, 9.475], [6.332, 1.3, 5.198], [6.458, 10.35, 13.078], [5.314, 8.679, 8.405], [4.929, 1.329, 6.052], [3.254, 3.312, 13.858], [9.732, 3.857, 9.632], [8.245, 0.284, 12.681], [9.841, 3.925, 6.925], [8.823, 8.3, 11.493], [7.33, 3.034, 13.9], [0.869, 4.701, 14.506], [1.359, 10.039, 5.445], [8.41, 9.022, 7.392], [3.289, 8.158, 5.625], [5.456, 6.79, 6.421], [10.162, 5.433, 9.487], [3.045, 9.826, 7.638], [9.927, 9.384, 6.963], [4.486, 6.565, 10.02], [8.284, 3.799, 7.387], [5.784, 2.627, 14.286], [0.778, 2.544, 13.285], [10.483, 0.13, 6.09], [9.799, 9.322, 14.891], [7.74, 1.018, 5.972], [6.879, 6.454, 7.116], [4.402, 2.863, 6.132], [0.426, 1.409, 6.96], [9.651, 3.349, 11.116], [3.821, 6.833, 6.404], [3.861, 0.31, 5.361], [5.536, 2.007, 17.323], [7.684, 4.374, 13.145], [8.003, 7.577, 6.787], [0.567, 2.962, 7.351], [3.082, 6.84, 7.882], [1.7, 3.305, 14.406], [7.867, 2.301, 6.959], [8.279, 9.181, 8.984], [9.19, 0.723, 5.219], [6.716, 6.516, 8.735], [3.444, 5.372, 5.778], [4.472, 10.071, 8.411], [1.948, 3.514, 6.777], [9.097, 8.721, 16.218], [4.459, 10.485, 9.983], [2.856, 9.693, 6.007], [0.343, 6.086, 11.943], [8.182, 3.178, 15.344], [3.411, 5.783, 9.072], [6.367, 8.318, 10.697], [8.484, 4.556, 16.121], [8.104, 3.951, 8.978], [0.556, 2.949, 8.969], [3.469, 4.04, 6.727], [8.578, 9.965, 14.079], [7.447, 10.14, 6.754], [0.584, 10.365, 17.819], [6.012, 9.228, 14.188], [1.746, 2.463, 15.795], [3.184, 9.788, 13.919], [2.017, 9.978, 12.803], [3.98, 4.497, 8.232], [5.157, 0.792, 7.585], [2.194, 5.368, 10.021], [0.087, 8.048, 14.244], [4.36, 2.128, 13.662], [7.414, 4.981, 6.691], [7.842, 9.01, 10.508], [1.019, 7.756, 10.164], [7.471, 6.718, 19.699], [9.863, 4.606, 16.982], [7.925, 1.342, 19.675], [2.608, 9.057, 15.262], [6.046, 5.285, 19.581], [7.13, 5.048, 16.932], [4.11, 3.924, 18.643], [7.678, 7.703, 17.973], [7.989, 2.886, 18.306], [9.438, 2.577, 20.254], [2.396, 9.496, 23.793], [5.852, 7.965, 20.197], [2.393, 2.812, 22.268], [2.014, 0.299, 16.549], [5.893, 8.061, 22.274], [7.206, 7.197, 16.01], [4.144, 6.657, 21.788], [7.77, 0.05, 18.051], [9.395, 9.492, 23.798], [7.643, 9.179, 21.981], [2.393, 1.436, 23.74], [9.316, 7.946, 20.083], [2.869, 1.562, 17.841], [4.146, 0.146, 23.365], [3.916, 5.7, 19.79], [9.371, 9.126, 18.286], [2.394, 6.686, 23.743], [0.644, 9.179, 21.978], [0.647, 6.658, 21.787], [5.934, 9.676, 15.788], [0.644, 3.929, 21.975], [5.894, 2.812, 22.268], [7.645, 0.145, 23.366], [2.391, 4.244, 23.794], [7.642, 6.659, 21.787], [6.924, 7.925, 14.191], [4.143, 1.408, 21.784], [7.644, 5.396, 23.367], [0.646, 1.407, 21.782], [9.394, 2.812, 22.268], [9.321, 5.44, 19.554], [5.895, 4.24, 23.797], [5.986, 2.462, 20.03], [4.143, 5.396, 23.369], [7.645, 1.408, 21.783], [3.541, 7.512, 16.518], [0.645, 5.395, 23.366], [9.394, 6.682, 23.741], [0.559, 6.634, 19.64], [4.144, 3.93, 21.98], [2.385, 7.729, 20.195], [9.394, 8.062, 22.272], [2.317, 5.98, 16.471], [4.147, 9.182, 21.976], [9.394, 1.432, 23.736], [2.38, 2.585, 20.225], [2.395, 8.062, 22.271], [3.936, 8.967, 19.443], [0.645, 0.146, 23.364], [4.5, 8.937, 13.545], [4.059, 1.66, 19.504], [9.564, 0.09, 19.798], [5.893, 9.49, 23.802], [1.969, 5.239, 19.295], [9.395, 4.242, 23.795], [3.232, 9.3, 17.568], [6.143, 3.689, 18.183], [5.225, 10.475, 18.977], [0.893, 1.143, 19.639], [5.895, 1.43, 23.735], [7.645, 3.93, 21.978], [5.891, 6.681, 23.743], [9.792, 4.432, 12.795], [2.169, 3.707, 17.593], [7.539, 0.097, 11.061], [4.583, 1.65, 12.153], [5.546, 0.308, 11.377], [9.592, 3.789, 18.755], [5.268, 6.87, 15.989], [4.125, 7.064, 18.43], [3.648, 0.795, 14.481], [9.871, 0.124, 12.127], [6.103, 0.265, 17.264], [0.319, 6.444, 15.812], [0.518, 2.684, 18.364], [8.692, 5.939, 15.244], [2.689, 0.028, 19.94], [8.079, 1.837, 13.095], [0.272, 7.523, 17.888], [0.394, 0.082, 15.029], [0.664, 0.765, 13.209], [0.298, 8.378, 11.994]]}, "structure_after_r2SCAN": {"cell_angstrom": [10.5, 10.5, 29.0], "elements": "Si Si O O O Si O Si Si O O Si O O Si O O O O O O Si O O Si Si Si Si O O O Si O O O O Si O Si O O O O O Si O O O Si O O Si O Si O O Si O O O Si O Si O O O O O Si O Si O Hf O Hf O O O O O O O O O Hf Hf Hf Hf O O O O O O O Hf Hf Hf O O O O O Hf Hf O O O O Hf O Hf O O O Hf O Hf Hf O Hf O O Hf O O O O Hf Hf Hf O Hf O O O O O Hf O Hf O O O Yb Yb O O Ga Ga O O O O Ga Yb O O O O O O Ga Yb", "tags": "11010011101110000100101101000010011000100000001101111100010111110011101111111111112121212122211211222122222122221212212212121221212111212111122211111111111111111111", "positions_angstrom": [[0.797, 6.219, 10.403], [5.682, 7.506, 9.48], [6.332, 1.3, 5.198], [6.337, 10.428, 13.127], [5.314, 8.679, 8.405], [4.929, 1.329, 6.052], [3.105, 3.432, 13.919], [9.733, 3.859, 9.64], [8.123, 0.348, 12.752], [9.841, 3.925, 6.925], [8.799, 8.372, 11.529], [7.206, 3.131, 13.954], [0.734, 4.795, 14.639], [1.359, 10.039, 5.445], [8.41, 9.022, 7.392], [3.289, 8.158, 5.625], [5.456, 6.79, 6.421], [10.16, 5.444, 9.537], [3.045, 9.826, 7.638], [9.927, 9.384, 6.963], [4.49, 6.569, 10.022], [8.284, 3.799, 7.387], [5.64, 2.773, 14.302], [0.636, 2.621, 13.435], [10.483, 0.13, 6.09], [9.629, 9.412, 15.024], [7.74, 1.018, 5.972], [6.879, 6.454, 7.116], [4.402, 2.863, 6.132], [0.426, 1.409, 6.96], [9.63, 3.361, 11.135], [3.821, 6.833, 6.404], [3.861, 0.31, 5.361], [5.263, 2.094, 17.586], [7.62, 4.457, 13.198], [8.003, 7.577, 6.787], [0.567, 2.962, 7.351], [3.082, 6.84, 7.882], [1.575, 3.403, 14.53], [7.867, 2.301, 6.959], [8.279, 9.181, 8.984], [9.19, 0.723, 5.219], [6.716, 6.516, 8.735], [3.444, 5.372, 5.778], [4.472, 10.071, 8.411], [1.948, 3.514, 6.777], [8.909, 8.859, 16.371], [4.444, 10.5, 9.986], [2.856, 9.693, 6.007], [0.336, 6.104, 12.004], [7.963, 3.292, 15.447], [3.415, 5.789, 9.077], [6.367, 8.324, 10.698], [8.256, 4.644, 16.266], [8.104, 3.951, 8.978], [0.556, 2.949, 8.969], [3.469, 4.04, 6.727], [8.428, 10.045, 14.177], [7.447, 10.14, 6.754], [0.392, 10.44, 17.986], [5.881, 9.368, 14.298], [1.642, 2.576, 15.931], [3.068, 9.92, 14.057], [1.877, 10.044, 12.955], [3.98, 4.497, 8.232], [5.157, 0.792, 7.585], [2.184, 5.432, 10.039], [-0.074, 8.124, 14.408], [4.221, 2.256, 13.682], [7.414, 4.981, 6.691], [7.815, 9.059, 10.517], [0.96, 7.804, 10.262], [7.276, 6.81, 19.86], [9.645, 4.671, 17.128], [7.727, 1.405, 19.85], [2.505, 9.221, 15.428], [5.841, 5.38, 19.746], [6.917, 5.114, 17.118], [3.904, 4.028, 18.804], [7.503, 7.794, 18.145], [7.76, 2.952, 18.49], [9.229, 2.652, 20.427], [2.194, 9.537, 23.955], [5.665, 8.028, 20.371], [2.192, 2.853, 22.429], [1.813, 0.38, 16.721], [5.692, 8.102, 22.435], [7.034, 7.33, 16.172], [3.942, 6.699, 21.949], [7.55, 0.122, 18.239], [9.194, 9.534, 23.96], [7.442, 9.221, 22.142], [2.192, 1.477, 23.902], [9.121, 8.019, 20.256], [2.615, 1.635, 18.046], [3.944, 0.188, 23.527], [3.708, 5.786, 19.94], [9.176, 9.214, 18.438], [2.193, 6.728, 23.904], [0.442, 9.221, 22.139], [0.445, 6.7, 21.948], [5.778, 9.878, 15.88], [0.442, 3.971, 22.136], [5.692, 2.854, 22.429], [7.444, 0.187, 23.528], [2.19, 4.286, 23.956], [7.441, 6.701, 21.949], [6.769, 8.045, 14.37], [3.941, 1.45, 21.945], [7.443, 5.437, 23.528], [0.445, 1.449, 21.944], [9.193, 2.853, 22.429], [9.12, 5.52, 19.704], [5.694, 4.282, 23.958], [5.778, 2.539, 20.223], [3.942, 5.437, 23.53], [7.444, 1.449, 21.945], [3.343, 7.63, 16.688], [0.443, 5.437, 23.527], [9.193, 6.724, 23.902], [0.351, 6.713, 19.797], [3.943, 3.971, 22.141], [2.177, 7.793, 20.373], [9.193, 8.103, 22.433], [2.121, 6.108, 16.631], [3.946, 9.224, 22.138], [9.193, 1.473, 23.898], [2.186, 2.65, 20.393], [2.194, 8.104, 22.432], [3.714, 9.051, 19.613], [0.444, 0.188, 23.525], [4.367, 9.047, 13.685], [3.863, 1.725, 19.654], [9.369, 0.173, 19.945], [5.692, 9.531, 23.963], [1.754, 5.332, 19.435], [9.193, 4.284, 23.956], [2.994, 9.383, 17.757], [5.941, 3.786, 18.39], [5.003, 10.535, 19.158], [0.702, 1.219, 19.788], [5.694, 1.471, 23.896], [7.443, 3.971, 22.139], [5.69, 6.722, 23.904], [9.717, 4.455, 12.812], [1.966, 3.78, 17.772], [7.471, 0.131, 11.119], [4.46, 1.74, 12.185], [5.461, 0.424, 11.397], [9.378, 3.859, 18.9], [5.099, 7.055, 16.208], [3.902, 7.161, 18.602], [3.529, 0.942, 14.528], [9.758, 0.182, 12.248], [5.893, 0.372, 17.427], [0.124, 6.497, 15.936], [0.31, 2.751, 18.527], [8.475, 6.049, 15.428], [2.478, 0.094, 20.117], [7.955, 1.909, 13.182], [0.054, 7.6, 18.053], [0.235, 0.166, 15.187], [0.526, 0.834, 13.34], [0.234, 8.407, 12.078]]}, "run_times": ["melt and quench of 2 cells with the learned potential PET-MAD, 64 runs (164 atoms): 2,583 to 5,877 s each on 4 vCPUs (AMD EPYC, Intel Xeon).", "r²SCAN relaxation in VASP, 128 runs (164 atoms): 961 to 6,635 s each on 16 vCPUs (AMD EPYC, Intel Xeon).", "HSE06 single point in VASP, 4 runs (164 atoms): 1,147 to 1,885 s each on 16 vCPUs (AMD EPYC, Intel Xeon)."]}